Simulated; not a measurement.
{"formula": "Y4PtBi", "space_group": "P2_1/m", "property": "relaxed structure and formation energy", "method": {"name": "r²SCAN", "program": "our DFT code", "known_error": "On alloys and other crystals with few anions or none in our tests, it missed measured formation enthalpies by 0.05 eV per atom and volumes by 1.5% on average. Its competing phases and elements may have used any of our builds. Put on one zero, their energies agreed within 0.13 meV per atom in nine of ten, but about one magnetic run in fifty ended in another state."}, "notes": ["A learned potential took the relaxation's first steps, and DFT finished it. No distortion of lower symmetry was looked for, except any that an order of spins or orbitals brings, so the crystal may be unstable against one.", "In our tests the cohesive energies of 22 transition metals missed by 0.4 eV per atom on average, and a compound carries its elements' errors in proportion.", "Without spin–orbit coupling, which lowers free atoms of Tl, Pb, Bi and Po, the cohesive energy is too high.", "A label such as Y1 counts that element's sites, in the structure's order.", "The formation energy is relative to hcp Y (ferromagnetic in r²SCAN, unlike the real metal; the moments lower that metal by about 40 meV per Y atom), fcc Pt and rhombohedral Bi.", "Our list of phases has no other structure of this formula, so none was compared."], "caution": "Some of these results are doubtful; see the notes after them.", "values": {"formation_energy_eV_per_atom": -0.841, "energy_above_hull_meV_per_atom": 64, "cohesive_energy_eV_per_atom": 4.91, "band_gap_eV": 0.0, "states_at_fermi_level_per_eV_per_atom": 0.44, "unenhanced_sommerfeld_coefficient_mJ_per_K2_per_mol_of_atoms": 1.04, "density_g_per_cm3": 7.4, "volume_Å3_per_atom": 28.43, "magnetic_order": "antiferromagnetic", "kind_of_order_is_decided_in_this_method": true, "net_moment_μB_per_formula_unit": 0.0, "formation_energy_with_spin_orbit_eV_per_atom": -0.826, "band_gap_with_spin_orbit_eV": 0.0, "states_at_fermi_level_with_spin_orbit_per_eV_per_atom": 0.54, "dimensions_of_bonding": 3, "is_polar": false, "nearest_neighbours_Å": {"Y–Pt": 2.75, "Y–Bi": 3.16}, "neighbours": {"Y1": "3 Pt (1 at 2.75 and 2 at 3.47 Å), 1 Bi at 3.16 Å and 4 Y at 3.53 Å", "Y2": "1 Pt at 2.85 Å and 4 Bi (1 at 3.24, 1 at 3.51 and 2 at 3.52 Å)", "Y3": "2 Pt at 2.85 and 2.94 Å (104° apart), 2 Bi at 3.27 and 3.34 Å and 5 Y at 3.31 to 3.55 Å", "Pt": "8 Y (6 at 2.75 to 2.94 and 2 at 3.47 Å)", "Bi": "9 Y at 3.16 to 3.52 Å"}, "lowest_mixture_of_other_formulas": [{"formula": "Y5PtBi2", "space_group": "Pnma", "share_of_atoms": 0.667, "formation_energy_eV_per_atom": -0.979, "structure_is_by_analogy": true}, {"formula": "Y3Pt", "space_group": "Pnma", "share_of_atoms": 0.333, "formation_energy_eV_per_atom": -0.756, "structure_is_from": "the Materials Project"}], "energy_above_that_mixture_meV_per_atom": 64}, "structure": {"cell": {"a": 6.235, "b": 6.641, "c": 8.761, "beta": 109.88}, "sites": [["Y", "2e", 0.0627, 0.25, 0.3988], ["Y", "2e", 0.1011, 0.25, 0.8884], ["Y", "4f", 0.4953, 0.0006, 0.2963], ["Pt", "2e", 0.7679, 0.25, 0.5714], ["Bi", "2e", 0.6992, 0.25, 0.0443]], "relaxed_in": "r²SCAN", "before_relaxation": {"source": "a calculated one from the Alexandria database", "space_group": "P2_1/m", "cell": {"a": 6.218, "b": 6.652, "c": 8.84, "beta": 110.21}, "sites": [["Y", "2e", 0.0667, 0.25, 0.3999], ["Y", "2e", 0.1013, 0.25, 0.8875], ["Y", "4f", 0.4962, 0.0009, 0.2959], ["Pt", "2e", 0.7666, 0.25, 0.5707], ["Bi", "2e", 0.6996, 0.25, 0.0444]]}}, "notes_on_the_results": {"notes": ["The values with spin–orbit coupling rest on a further run, with no atom moved and the spins started along c. All the others leave it out. In our tests on six compounds, our DFT code and VASP differed by 0.01 eV per atom on average in the coupling's effect on the formation energy. The coupling's change in the states at the Fermi level is only rough, above all near a band's edge, since its tetrahedra aren't corrected for the bands' curvature.", "The hull is built from a list of measured and predicted phases of these elements, in the same method. Most of those were relaxed by a learned potential and then loosely by DFT, which in a few left the potential's cell as it was. Unlike the crystal, the competing phases and elements weren't searched for opposed orders of spins that no one atom holds, which could lower some of them.", "The states at the Fermi level are averaged over about 0.1 eV. Its bands overlap so little that this average may be what gives it most of them, so they and the Sommerfeld coefficient are only rough.", "Each spin is spread over several atoms or lies between them. The spin density's absolute value adds up to 0.83 μB per formula unit, and the moments within atomic spheres, without their signs, to 0.19. The state that counts as parallel spins has a net moment of 0.30 μB per formula unit, though part of that state's own spin density is opposed, so that its absolute value adds up to 0.46. DFT often gives a metal weak moments that the real one lacks, so this one's may not be real.", "Any gap is under 0.05 eV, as the valence and conduction bands touch or nearly do."]}, "run_times": {"relaxation_and_ground_state": ["The learned potential PET-MAD, first guess at the structure, which DFT may not use (12 atoms): 10 s on 4 vCPUs (Intel Xeon).", "Our DFT code, r²SCAN single point (12 atoms, 30 k-points, spin-polarised): 25 s on 4 vCPUs (AMD EPYC).", "Our DFT code, r²SCAN single point, 11 runs: from 11 s (12 atoms, 150 k-points, light settings) to 75 s (12 atoms, 270 k-points, spin-polarised) on 16 vCPUs, summing to 8.0 min.", "Our DFT code, r²SCAN relaxation (12 atoms, 120 k-points, spin-polarised, 6 steps): 68 s on 16 vCPUs (AMD EPYC).", "Our DFT code, r²SCAN single point, 23 runs (spin-polarised): from 34 s (12 atoms, 60 k-points, light settings) to 22 min (24 atoms, 144 k-points) on 4 vCPUs (Intel Xeon), summing to 1.8 h.", "Our DFT code, r²SCAN relaxation (24 atoms, 144 k-points, spin-polarised, 5 steps): 5.5 min on 16 vCPUs (Intel Xeon).", "Our DFT code, r²SCAN single point with band energies (24 atoms, 144 k-points, bands at 140 k-points, spin-polarised): 6.0 min on 16 vCPUs (Intel Xeon).", "Our DFT code, r²SCAN single point with density of states (24 atoms, 36 k-points, 288-point k-mesh for the density of states, spin-polarised): 3.9 min on 16 vCPUs (Intel Xeon).", "Our DFT code, r²SCAN+SOC single point with density of states (24 atoms, 36 k-points, 288-point k-mesh for the density of states): 54 min on 16 vCPUs (Intel Xeon).", "Together these used 28 vCPU-hours."]}}